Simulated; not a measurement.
{"formula": "K4Ba3PaO8", "space_group": "C2/m", "property": "relaxed structure and formation energy", "method": {"name": "r²SCAN", "program": "dft", "known_error": "On compounds of Pa to Cm in our tests, with or without rVV10, it missed over 50 measured formation enthalpies by 0.07 to 0.08 eV per atom and 147 volumes by 2.2% on average. Its competing phases and elements may have used any of our builds. Put on one zero, their energies agreed within 0.13 meV per atom in nine of ten, but about one magnetic run in fifty ended in another state."}, "notes": ["A learned potential took the relaxation's first steps, and DFT finished it. No distortion of lower symmetry was looked for, except any that an order of spins or orbitals brings, so the crystal may be unstable against one.", "The values with spin–orbit coupling rest on a further run, with no atom moved and the spins started along c. All the others leave it out. With Pa to Cm we haven't tested the coupling's effect on the formation energy against measurement, and it can differ much between functionals and between programs.", "The hull is built from a list of measured and predicted phases of these elements, in the same method. Most of those were relaxed by a learned potential and then loosely by DFT, which in a few left the potential's cell as it was.", "In our tests the cohesive energies of Th to Cm missed by up to 1 eV per atom.", "A label such as K1 counts that element's sites, in the structure's order.", "The formation energy is relative to bcc K, bcc Ba, tetragonal Pa and O₂ molecules.", "Our list of phases has no other structure of this formula, so none was compared.", "Few compounds of Pa have been made, so a missing competing phase is likelier than usual.", "Protactinium has no stable isotope, so this crystal is radioactive.", "Its two gaps alone don't show whether spin–orbit coupling has inverted the bands.", "Where the moments lie on non-metals, the gap in r²SCAN can be far narrower than a hybrid functional's.", "With spin–orbit coupling a gap in r²SCAN is usually too narrow, unless the bands are inverted, so it needn't be nearer the real one than the gap without.", "r²SCAN can choose the wrong magnetic order, or give one to a crystal that really has none."], "caution": "Some of these results are doubtful; see the notes after them.", "structure": {"cell": {"a": 13.083, "b": 7.758, "c": 7.663, "beta": 125.65}, "sites": [["K", "2a", 0, 0, 0], ["K", "2b", 0, 0.5, 0], ["K", "4f", 0.25, 0.25, 0.5], ["Ba", "2c", 0, 0, 0.5], ["Ba", "4e", 0.25, 0.25, 0], ["Pa", "2d", 0, 0.5, 0.5], ["O", "4i", 0.2293, 0, 0.7407], ["O", "4i", 0.2909, 0, 0.2773], ["O", "8j", 0.0051, 0.2923, 0.7059]], "relaxed_in": "r²SCAN", "before_relaxation": {"source": "a calculated one from the Alexandria database", "space_group": "R-3m", "cell": {"a": 7.75, "c": 18.965}, "sites": [["K", "3a", 0, 0, 0], ["K", "9e", 0.5, 0, 0], ["Ba", "9d", 0.5, 0, 0.5], ["Pa", "3b", 0, 0, 0.5], ["O", "6c", 0, 0, 0.2392], ["O", "18h", 0.1395, 0.8605, 0.5645]]}}, "values": {"formation_energy_eV_per_atom": -2.489, "energy_above_hull_meV_per_atom": 69, "cohesive_energy_eV_per_atom": 4.9, "band_gap_eV": 0.33, "density_g_per_cm3": 4.87, "volume_Å3_per_atom": 19.75, "magnetic_order": "ferromagnetic", "kind_of_order_is_decided_in_this_method": false, "net_moment_μB_per_formula_unit": 1.0, "formation_energy_with_spin_orbit_eV_per_atom": -2.497, "band_gap_with_spin_orbit_eV": 0.1, "dimensions_of_bonding": 3, "is_polar": false, "nearest_neighbours_Å": {"Pa–O": 2.23, "Ba–O": 2.44, "K–O": 2.76}, "neighbours": {"K1": "6 O (2 at 3.09 and 4 at 3.23 Å) [KO₆ octahedron]", "K2": "6 O (4 at 2.80 and 2 at 2.88 Å) [KO₆ octahedron, angles 70 to 110°]", "K3": "6 O (2 at 2.76, 2 at 2.80 and 2 at 2.83 Å) [KO₆ octahedron, angles 71 to 109°]", "Ba1": "6 O (2 at 2.44 and 4 at 2.74 Å, the nearest two 180° apart) [BaO₆ octahedron, uneven bonds, angles 68 to 112°]", "Ba2": "6 O (2 at 2.65, 2 at 2.68 and 2 at 2.69 Å) [BaO₆ octahedron, angles 70 to 110°]", "Pa": "6 O at 2.23 Å [PaO₆ octahedron, angles 87 to 93°]", "O1": "3 Ba (1 at 2.44 and 2 at 2.68 Å) and 3 K (2 at 2.80 and 1 at 2.88 Å)", "O2": "1 Pa at 2.23 Å, 2 Ba at 2.69 Å and 3 K (2 at 2.83 and 1 at 3.09 Å)", "O3": "1 Pa at 2.23 Å, 2 Ba at 2.65 and 2.74 Å and 3 K (1 at 2.76, 1 at 2.80 and 1 at 3.23 Å)"}, "shortest_distances_of_other_pairs_Å": {"K–Ba": 3.8, "K–Pa": 3.8, "K–K": 3.81, "Ba–Ba": 3.81, "Ba–Pa": 3.81}, "lowest_mixture_of_other_formulas": [{"formula": "K3Ba2PaO6", "space_group": "C2/m", "share_of_atoms": 0.75, "formation_energy_eV_per_atom": -2.755, "structure_is_from": "Alexandria"}, {"formula": "BaO", "space_group": "Fm-3m", "share_of_atoms": 0.125, "formation_energy_eV_per_atom": -2.759, "structure_is_from": "the Materials Project"}, {"formula": "K2O2", "space_group": "Cmce", "share_of_atoms": 0.125, "formation_energy_eV_per_atom": -1.18, "structure_is_from": "the Materials Project"}], "energy_above_that_mixture_meV_per_atom": 69}, "notes_on_the_results": {"notes": ["The crystal's relaxation began in space group R-3m with 16 atoms in the primitive cell, and didn't keep that symmetry.", "Through its 6 O, each Ba shares edges with 4 Ba and 2 Pa. Through its 6 O, Pa shares edges with 6 Ba. That count leaves out K.", "The magnetic order is undecided, since the lowest states are too close to rank with confidence.", "The gap depends on the order: in r²SCAN and on the same k-points, another state, with opposed spins and no net moment, has a gap that is 0.07 eV wider.", "Whether the band gap is direct is left open, since the calculated cell is nearly 2 copies of a smaller one, whose bands it folds together."]}, "run_times": {"relaxation_and_ground_state": ["The learned potential PET-MAD, first guess at the structure, which DFT may not use (16 atoms): 15 s on 4 vCPUs (AMD EPYC).", "r²SCAN single point, 3 runs (16 atoms): from 18 s (3×3×3 k-mesh, spin-polarised) to 26 s (4×4×4 k-mesh, spin-polarised, light settings) on 4 vCPUs (Intel Xeon), summing to 65 s.", "r²SCAN single point, 11 runs (spin-polarised): from 12 s (32 atoms, 32 k-points, light settings) to 1.9 min (32 atoms, 64 k-points) on 16 vCPUs, summing to 6.4 min.", "r²SCAN relaxation, 4 runs (spin-polarised): from 20 s (32 atoms, 32 k-points, 6 steps) to 77 s (32 atoms, 72 k-points, 5 steps) on 16 vCPUs, summing to 2.6 min.", "r²SCAN single point (16 atoms, 4×4×4 k-mesh, spin-polarised, light settings): 57 s on 4 vCPUs (Intel Xeon).", "r²SCAN single point (32 atoms, 32 k-points, spin-polarised, light settings): 24 s on 16 vCPUs (Intel Xeon).", "r²SCAN single point with band energies, 3 runs (16 atoms, spin-polarised): from 11 s (48 k-points, bands at 15 k-points) to 36 s (5×5×5 k-mesh, bands at 135 k-points) on 16 vCPUs (Intel Xeon), summing to 72 s.", "r²SCAN+SOC single point with band energies, 2 runs (16 atoms, 48 k-points): 35 s (bands at 15 k-points) and 45 s (with a search for the band edges over many further k-points) on 16 vCPUs (Intel Xeon).", "Together these used 3.3 vCPU-hours."]}}